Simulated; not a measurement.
{"formula": "NdScO3", "space_group": "Pnma", "property": "the elastic constants, and the bulk, shear and Young's moduli", "method": {"name": "small strains, starting from the crystal as relaxed in r²SCAN", "program": "our DFT code", "run_in": "r²SCAN", "as_run": ["Our DFT code strained the relaxed crystal, in r²SCAN."], "in_general": "The cell is strained slightly along each independent direction, its atoms are relaxed, and the elastic constants are read from the stresses, in the ground state's own method and magnetic order. The moduli are Hill's means for a dense polycrystal at 0 K. They say how a perfect crystal gives at first, and nothing of when it yields or breaks. Our DFT code, VASP or ABINIT gives the forces and stresses, and our own scripts fit the constants to them. Outside our DFT code they also relax the atoms, and they correct VASP's stress for its cutoff.", "caveats": ["Our PAW files hold the 4f electrons of Nd in the core, as those of a trivalent ion, so its 4f moments and levels are left out unless a method treats that shell by name."]}, "notes": ["Our DFT code strained the relaxed crystal, in r²SCAN."], "structure": {"cell": {"a": 5.8, "b": 8.02, "c": 5.579}, "sites": [["Nd", "4c", 0.0562, 0.25, 0.4844], ["Sc", "4a", 0, 0, 0], ["O", "4c", 0.4602, 0.25, 0.6081], ["O", "8d", 0.2002, 0.5572, 0.6991]], "relaxed_in": "r²SCAN", "starting_structure": "a measured one from the Crystallography Open Database"}, "values": {"bulk_modulus_in_GPa": 174, "shear_modulus_in_GPa": 88, "Young's_modulus_in_GPa": 227}, "notes_on_the_results": {"notes": ["Elastic constants in GPa (atoms relaxed under strains of about 1%, x along a and y in the plane of a and b): C₁₁ = 288, C₁₂ = 116, C₁₃ = 131, C₂₂ = 265, C₂₃ = 115, C₃₃ = 293, C₄₄ = 89.9, C₅₅ = 85.7, C₆₆ = 107.", "A polycrystal, by Hill's mean: bulk modulus 174 GPa, shear modulus 88.3 GPa, Young's modulus 227 GPa, Poisson's ratio 0.28."]}, "run_times": {"this_calculation": ["Our DFT code, r²SCAN relaxation in a fixed cell for the elastic constants, 7 runs (20 atoms, 72 k-points): from 11 s (1 step) to 30 s (4 steps) on 16 vCPUs, summing to 2.5 min."]}}